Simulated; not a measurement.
{"formula": "La8As3PS4", "space_group": "R-3m", "property": "orbital make-up of the electronic states", "method": {"name": "r²SCAN+rVV10, with Löwdin's projections of the states", "program": "our DFT code", "known_error": "In our tests on 61 crystals, our DFT code and VASP agreed within 0.05 eV on a centre and 1 point on a share nine times in ten, but another choice of orbitals often changes a share by 10 to 60% of itself, and typically moves a centre by 0.1 eV, or by 0.3 for an early metal's d and 0.7 for a metal's p."}, "notes": ["Our DFT code projects the states on free atoms' orbitals, made orthogonal by Löwdin's method, and our own script averages over energy, so counts and shares are approximate.", "A shell's centre is the mean energy of the middle 80% of its filled states, over all its element's atoms, and its marks are the means around their 10% and 90% points. Its count includes its share of the bonds, so a formally empty shell has one too.", "Energies are from the Fermi level, and states are counted down to −12 eV, or −17 for La 5d, As 4s, As 4p, P 3p and S 3p. A shell may have gaps between its marks, so its centre is a mean and needn't be a level. Weight in a distant band can pull a mark far out, and the centre too.", "Densities of states are of both spins, and are converged to about 5%, except beside narrow peaks and in dips. Those at the Fermi level are averaged over about 0.1 eV, so beside a steep edge they take in its tail.", "The rest of the states lies in shells that aren't named, such as most elements' outer s, or in no orbital, as between the atoms. Most metals' empty p shells aren't projected on, so their neighbours' counts and shares take in part of that weight.", "The d shell of La is wide enough to take in part of the neighbours' states, so its weight in the filled states and at the Fermi level can be too high.", "The f shell of La is empty in the free atom, so its count is mixed in from other states, and its weight in the filled states and at the Fermi level depends much on the projection."], "structure": {"cell": {"a": 8.518, "c": 20.717}, "sites": [["La", "6c", 0, 0, 0.2507], ["La", "18h", 0.1649, 0.8351, 0.5832], ["As", "9d", 0.5, 0, 0.5], ["P", "3b", 0, 0, 0.5], ["S", "3a", 0, 0, 0], ["S", "9e", 0.5, 0, 0]], "relaxed_in": "r²SCAN+rVV10", "starting_structure": "a calculated one from the Alexandria database"}, "values": {"filled_shells": {"La 5d": {"electrons_per_atom": 2.0, "centre_eV": null, "lower_mark_eV": null, "upper_mark_eV": -0.4}, "La 4f": {"electrons_per_atom": 0.2, "centre_eV": -2.39, "lower_mark_eV": -5.0, "upper_mark_eV": -0.2}, "As 4s": {"electrons_per_atom": 1.4, "centre_eV": -10.49, "lower_mark_eV": -10.6, "upper_mark_eV": -10.4}, "As 4p": {"electrons_per_atom": 3.7, "centre_eV": -2.52, "lower_mark_eV": -3.3, "upper_mark_eV": -2.1}, "P 3p": {"electrons_per_atom": 3.8, "centre_eV": -2.59, "lower_mark_eV": -3.3, "upper_mark_eV": -2.2}, "S 3p": {"electrons_per_atom": 4.6, "centre_eV": -4.45, "lower_mark_eV": -4.9, "upper_mark_eV": -3.5}}, "states_at_the_fermi_level_per_eV_per_atom": 0.38, "mean_states_per_eV_per_atom_in_ranges_from_the_fermi_level": {"−1.5 to 0 eV": 0.17, "−0.3 to 0 eV": 0.35, "0 to 0.3 eV": 0.38, "0 to 1.5 eV": 0.7}, "shares_at_the_fermi_level_percent": {"La 5d": 74, "La 4f": 13, "As 4p": 4, "S 3p": 3, "P 3p": 1, "the rest": 5}, "states_at_the_fermi_level_per_eV_per_atom_of_its_element": {"La 5d": 0.56, "La 4f": 0.1, "As 4s": 0.001, "As 4p": 0.08, "P 3p": 0.068, "S 3p": 0.052}}, "ground_state": {"method": "r²SCAN+rVV10", "program": "our DFT code", "energy_above_hull_meV_per_atom": 4, "magnetic_order": "none"}, "notes_on_the_results": {"notes": ["Part of La 5d lies far down, among the s bands, which pull its lower mark down to −8.9 eV, and can pull its centre too, which comes out at −3.20 eV, so neither is given as a value.", "Within 1.5 eV of the Fermi level the density of states, per eV and atom and averaged over about 0.1 eV, is highest (1.14) at the upper end of that range. Unaveraged, it is under 0.002, as in a gap or a very light band, from about −1.76 to −1.31 eV."]}, "run_times": {"this_property": ["Our DFT code, r²SCAN+rVV10 single point with density of states (16 atoms, 5×5×5 k-mesh, 10×10×10 k-mesh for the density of states): 49 s on 16 vCPUs (AMD EPYC)."]}}